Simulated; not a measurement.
{"series": "dissociative adsorption, as the strain changes (reaction: B₂H₆(g) → BH₃* + BH₃(g); crystal: Si₀.₅Ge₀.₅; face: (001)-2×1; cover of the other sites: H; at the two atoms of one dimer (bare Si and bare Si))", "what_changes": "the strain", "about": "These values are gathered from the members' own records, and the series may have further members that aren't given here. A pair of members is compared in the methods that have both. The methods disagree on it if two put it in opposite orders, each by more than any stated margin, and it's otherwise too close to tell if one is within that margin. Signs are counted likewise. A percentage is null where the mean size is within the margin. Agreement between methods doesn't show that they're right.", "quantities": [{"quantity": "the largest rise on the whole way from the reactants to the products, any desorption included, in eV", "methods_and_checks": ["Plane-wave PAW DFT on slabs in the DFT code, with no zero-point terms. A learned potential proposed the structures, r²SCAN+rVV10 converged them, and any other method is a single point on those. This sort of step missed our check against measurements. Against 3 measured activation energies of hydrides' and HCl's sticking on Si(001) and Ge(001), with zero-point terms added and the lowest of our mechanisms for each, r²SCAN+rVV10 was off by 0.33 eV on average (98% of their mean size), and too low in each. On the same structures the error was 0.26 eV (77%) in HSE06-D3(BJ), 0.21 eV (62%) in rev-vdW-DF2, 0.19 eV (57%) in RPBE. An apparent activation energy of sticking is only a rough measure of the saddle's energy from the gas. RPBE has no dispersion term, so can put a state that dispersion binds, as it does a large adsorbed molecule, far too high. The methods' agreement is therefore also counted without it."], "members": [{"member": "that of growth on Si", "r²SCAN+rVV10": 0.59, "HSE06-D3(BJ)": 0.64, "rev-vdW-DF2": 0.56, "RPBE": 0.33, "ωB97M-V": 0.44}, {"member": "none", "r²SCAN+rVV10": 0.6, "HSE06-D3(BJ)": 0.65, "rev-vdW-DF2": 0.57, "RPBE": 0.3, "ωB97M-V": 0.46}], "agreement": {"margin": 0.03, "all methods but RPBE": {"on_each_member's_sign": {"agree": 2, "disagree": 0}, "on_each_pair's_order": {"agree": 0, "disagree": 0, "too_close_to_tell": 1}}, "all methods": {"on_each_member's_sign": {"agree": 2, "disagree": 0}, "on_each_pair's_order": {"agree": 0, "disagree": 0, "too_close_to_tell": 1}}, "HSE06-D3(BJ) against r²SCAN+rVV10": {"on_each_member's_sign": {"agree": 2, "disagree": 0}, "on_each_pair's_order": {"agree": 0, "disagree": 0, "too_close_to_tell": 1}, "mean_difference": 0.05, "mean_absolute_difference_as_percent_of_the_mean_size": 8.4, "mean_absolute_difference_in_changes_between_members_as_percent_of_their_mean_size": null}, "rev-vdW-DF2 against r²SCAN+rVV10": {"on_each_member's_sign": {"agree": 2, "disagree": 0}, "on_each_pair's_order": {"agree": 0, "disagree": 0, "too_close_to_tell": 1}, "mean_difference": -0.03, "mean_absolute_difference_as_percent_of_the_mean_size": 5.0, "mean_absolute_difference_in_changes_between_members_as_percent_of_their_mean_size": null}, "ωB97M-V against r²SCAN+rVV10": {"on_each_member's_sign": {"agree": 2, "disagree": 0}, "on_each_pair's_order": {"agree": 0, "disagree": 0, "too_close_to_tell": 1}, "mean_difference": -0.145, "mean_absolute_difference_as_percent_of_the_mean_size": 24.4, "mean_absolute_difference_in_changes_between_members_as_percent_of_their_mean_size": null}, "RPBE against r²SCAN+rVV10": {"on_each_member's_sign": {"agree": 2, "disagree": 0}, "on_each_pair's_order": {"agree": 0, "disagree": 0, "too_close_to_tell": 1}, "mean_difference": -0.28, "mean_absolute_difference_as_percent_of_the_mean_size": 47.1, "mean_absolute_difference_in_changes_between_members_as_percent_of_their_mean_size": null}}}, {"quantity": "the adsorption energy, in eV", "methods_and_checks": ["Plane-wave PAW DFT on slabs in the DFT code, with no zero-point terms. A learned potential proposed the structures, r²SCAN+rVV10 converged them, and any other method is a single point on those. This sort of step missed our check against measurements. Against 3 measured activation energies of hydrides' and HCl's sticking on Si(001) and Ge(001), with zero-point terms added and the lowest of our mechanisms for each, r²SCAN+rVV10 was off by 0.33 eV on average (98% of their mean size), and too low in each. On the same structures the error was 0.26 eV (77%) in HSE06-D3(BJ), 0.21 eV (62%) in rev-vdW-DF2, 0.19 eV (57%) in RPBE. An apparent activation energy of sticking is only a rough measure of the saddle's energy from the gas. RPBE has no dispersion term, so can put a state that dispersion binds, as it does a large adsorbed molecule, far too high. The methods' agreement is therefore also counted without it."], "members": [{"member": "that of growth on Si", "r²SCAN+rVV10": -0.28, "HSE06-D3(BJ)": -0.36, "rev-vdW-DF2": -0.25, "RPBE": 0.13, "ωB97M-V": -0.34}, {"member": "none", "r²SCAN+rVV10": -0.25, "HSE06-D3(BJ)": -0.33, "rev-vdW-DF2": -0.24, "RPBE": 0.12, "ωB97M-V": -0.32}], "agreement": {"margin": 0.03, "all methods but RPBE": {"on_each_member's_sign": {"agree": 2, "disagree": 0}, "on_each_pair's_order": {"agree": 0, "disagree": 0, "too_close_to_tell": 1}}, "all methods": {"on_each_member's_sign": {"agree": 0, "disagree": 2}, "on_each_pair's_order": {"agree": 0, "disagree": 0, "too_close_to_tell": 1}}, "HSE06-D3(BJ) against r²SCAN+rVV10": {"on_each_member's_sign": {"agree": 2, "disagree": 0}, "on_each_pair's_order": {"agree": 0, "disagree": 0, "too_close_to_tell": 1}, "mean_difference": -0.08, "mean_absolute_difference_as_percent_of_the_mean_size": 30.2, "mean_absolute_difference_in_changes_between_members_as_percent_of_their_mean_size": 0.0}, "rev-vdW-DF2 against r²SCAN+rVV10": {"on_each_member's_sign": {"agree": 2, "disagree": 0}, "on_each_pair's_order": {"agree": 0, "disagree": 0, "too_close_to_tell": 1}, "mean_difference": 0.02, "mean_absolute_difference_as_percent_of_the_mean_size": 7.5, "mean_absolute_difference_in_changes_between_members_as_percent_of_their_mean_size": 66.7}, "ωB97M-V against r²SCAN+rVV10": {"on_each_member's_sign": {"agree": 2, "disagree": 0}, "on_each_pair's_order": {"agree": 0, "disagree": 0, "too_close_to_tell": 1}, "mean_difference": -0.065, "mean_absolute_difference_as_percent_of_the_mean_size": 24.5, "mean_absolute_difference_in_changes_between_members_as_percent_of_their_mean_size": 33.3}, "RPBE against r²SCAN+rVV10": {"on_each_member's_sign": {"agree": 0, "disagree": 2}, "on_each_pair's_order": {"agree": 0, "disagree": 0, "too_close_to_tell": 1}, "mean_difference": 0.39, "mean_absolute_difference_as_percent_of_the_mean_size": 147.2, "mean_absolute_difference_in_changes_between_members_as_percent_of_their_mean_size": 133.3}}}, {"quantity": "the reaction energy, in eV", "methods_and_checks": ["Plane-wave PAW DFT on slabs in the DFT code, with no zero-point terms. A learned potential proposed the structures, r²SCAN+rVV10 converged them, and any other method is a single point on those. This sort of step missed our check against measurements. Against 3 measured activation energies of hydrides' and HCl's sticking on Si(001) and Ge(001), with zero-point terms added and the lowest of our mechanisms for each, r²SCAN+rVV10 was off by 0.33 eV on average (98% of their mean size), and too low in each. On the same structures the error was 0.26 eV (77%) in HSE06-D3(BJ), 0.21 eV (62%) in rev-vdW-DF2, 0.19 eV (57%) in RPBE. An apparent activation energy of sticking is only a rough measure of the saddle's energy from the gas. RPBE has no dispersion term, so can put a state that dispersion binds, as it does a large adsorbed molecule, far too high. The methods' agreement is therefore also counted without it."], "members": [{"member": "that of growth on Si", "r²SCAN+rVV10": -0.08, "HSE06-D3(BJ)": -0.02, "rev-vdW-DF2": 0.09, "RPBE": 0.29, "ωB97M-V": -0.2}, {"member": "none", "r²SCAN+rVV10": -0.1, "HSE06-D3(BJ)": -0.04, "rev-vdW-DF2": 0.06, "RPBE": 0.24, "ωB97M-V": -0.24}], "agreement": {"margin": 0.03, "all methods but RPBE": {"on_each_member's_sign": {"agree": 0, "disagree": 2}, "on_each_pair's_order": {"agree": 0, "disagree": 0, "too_close_to_tell": 1}}, "all methods": {"on_each_member's_sign": {"agree": 0, "disagree": 2}, "on_each_pair's_order": {"agree": 0, "disagree": 0, "too_close_to_tell": 1}}, "HSE06-D3(BJ) against r²SCAN+rVV10": {"on_each_member's_sign": {"agree": 1, "disagree": 0, "too_close_to_tell": 1}, "on_each_pair's_order": {"agree": 0, "disagree": 0, "too_close_to_tell": 1}, "mean_difference": 0.06, "mean_absolute_difference_as_percent_of_the_mean_size": 66.7, "mean_absolute_difference_in_changes_between_members_as_percent_of_their_mean_size": null}, "rev-vdW-DF2 against r²SCAN+rVV10": {"on_each_member's_sign": {"agree": 0, "disagree": 2}, "on_each_pair's_order": {"agree": 0, "disagree": 0, "too_close_to_tell": 1}, "mean_difference": 0.165, "mean_absolute_difference_as_percent_of_the_mean_size": 183.3, "mean_absolute_difference_in_changes_between_members_as_percent_of_their_mean_size": null}, "ωB97M-V against r²SCAN+rVV10": {"on_each_member's_sign": {"agree": 2, "disagree": 0}, "on_each_pair's_order": {"agree": 0, "disagree": 0, "too_close_to_tell": 1}, "mean_difference": -0.13, "mean_absolute_difference_as_percent_of_the_mean_size": 144.4, "mean_absolute_difference_in_changes_between_members_as_percent_of_their_mean_size": null}, "RPBE against r²SCAN+rVV10": {"on_each_member's_sign": {"agree": 0, "disagree": 2}, "on_each_pair's_order": {"agree": 0, "disagree": 0, "too_close_to_tell": 1}, "mean_difference": 0.355, "mean_absolute_difference_as_percent_of_the_mean_size": 394.4, "mean_absolute_difference_in_changes_between_members_as_percent_of_their_mean_size": null}}}]}